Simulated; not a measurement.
{"series": "Responses to fields and strains: HfO2 with n La on cation sites and n Nb on cation sites, in a cell of 32 formula units, stress-free", "what_changes": "the number n", "about": "These values are gathered from the members' own records, and the series may have further members that aren't given here. A pair of members is compared in the methods that have both. The methods disagree on it if two put it in opposite orders, each by more than any stated margin, and it's otherwise too close to tell if one is within that margin. Signs are counted likewise. A percentage is null where the mean size is within the margin. Agreement between methods doesn't show that they're right.", "quantities": [{"quantity": "the polar phase's mean static permittivity", "methods_and_checks": ["DFT, for one domain at 0 K, from structures that the learned potential PET-MAD proposed. Each functional has its own relaxations. Against measurements, the static permittivity of stress-free cells in r²SCAN+rVV10 had errors of −31 to +145% (8 values) in HfO2 and its alloys and −11 to +27% (6 values) in ZrO2 and its alloys."], "members": [{"member": "n = 0 (Hf32O64)", "r²SCAN+rVV10": 20.9, "r²SCAN": 21.6, "PBEsol": 22.3, "LDA": 21.1, "HSE06": 20.8}, {"member": "n = 1 (Hf30LaNbO64)", "r²SCAN+rVV10": 22.1, "r²SCAN": 22.9, "PBEsol": 23.5, "LDA": 22.2, "HSE06": 22.1}, {"member": "n = 2 (Hf28La2Nb2O64)", "r²SCAN+rVV10": 23.4, "r²SCAN": 24.3, "PBEsol": 24.8, "LDA": 23.3, "HSE06": 23.5}, {"member": "n = 4 (Hf24La4Nb4O64)", "r²SCAN+rVV10": 27.8, "PBEsol": 30.7, "LDA": 27.2}], "agreement": {"margin": 0.3, "all methods": {"on_each_member's_sign": {"agree": 4, "disagree": 0}, "on_each_pair's_order": {"agree": 6, "disagree": 0}}, "PBEsol against r²SCAN+rVV10": {"on_each_member's_sign": {"agree": 4, "disagree": 0}, "on_each_pair's_order": {"agree": 6, "disagree": 0}, "mean_difference": 1.78, "mean_absolute_difference_as_percent_of_the_mean_size": 7.5, "mean_absolute_difference_in_changes_between_members_as_percent_of_their_mean_size": 20.5}, "LDA against r²SCAN+rVV10": {"on_each_member's_sign": {"agree": 4, "disagree": 0}, "on_each_pair's_order": {"agree": 6, "disagree": 0}, "mean_difference": -0.1, "mean_absolute_difference_as_percent_of_the_mean_size": 1.1, "mean_absolute_difference_in_changes_between_members_as_percent_of_their_mean_size": 11.8}, "r²SCAN against r²SCAN+rVV10": {"on_each_member's_sign": {"agree": 3, "disagree": 0}, "on_each_pair's_order": {"agree": 3, "disagree": 0}, "mean_difference": 0.8, "mean_absolute_difference_as_percent_of_the_mean_size": 3.6, "mean_absolute_difference_in_changes_between_members_as_percent_of_their_mean_size": 8.0}, "HSE06 against r²SCAN+rVV10": {"on_each_member's_sign": {"agree": 3, "disagree": 0}, "on_each_pair's_order": {"agree": 3, "disagree": 0}, "mean_difference": 0.0, "mean_absolute_difference_as_percent_of_the_mean_size": 0.3, "mean_absolute_difference_in_changes_between_members_as_percent_of_their_mean_size": 8.0}}}, {"quantity": "the polar phase's e33, in C/m²", "methods_and_checks": ["DFT, for one domain at 0 K, from structures that the learned potential PET-MAD proposed. Each functional has its own relaxations. Signs are for an axis along the polarisation, as counted from the fluorite structure. This quantity wasn't checked against measurements in HfO2 or ZrO2."], "members": [{"member": "n = 0 (Hf32O64)", "r²SCAN+rVV10": -1.4, "r²SCAN": -1.27, "PBEsol": -1.34, "LDA": -1.47, "HSE06": -1.3}, {"member": "n = 1 (Hf30LaNbO64)", "r²SCAN+rVV10": -1.51, "r²SCAN": -1.39, "PBEsol": -1.43, "LDA": -1.57, "HSE06": -1.41}, {"member": "n = 2 (Hf28La2Nb2O64)", "r²SCAN+rVV10": -1.62, "r²SCAN": -1.51, "PBEsol": -1.53, "LDA": -1.67, "HSE06": -1.5}, {"member": "n = 4 (Hf24La4Nb4O64)", "r²SCAN+rVV10": -3.06, "PBEsol": -3.31, "LDA": -2.71}], "agreement": {"margin": 0.015, "all methods": {"on_each_member's_sign": {"agree": 4, "disagree": 0}, "on_each_pair's_order": {"agree": 6, "disagree": 0}}, "PBEsol against r²SCAN+rVV10": {"on_each_member's_sign": {"agree": 4, "disagree": 0}, "on_each_pair's_order": {"agree": 6, "disagree": 0}, "mean_difference": -0.005, "mean_absolute_difference_as_percent_of_the_mean_size": 6.3, "mean_absolute_difference_in_changes_between_members_as_percent_of_their_mean_size": 20.4}, "LDA against r²SCAN+rVV10": {"on_each_member's_sign": {"agree": 4, "disagree": 0}, "on_each_pair's_order": {"agree": 6, "disagree": 0}, "mean_difference": 0.0425, "mean_absolute_difference_as_percent_of_the_mean_size": 7.0, "mean_absolute_difference_in_changes_between_members_as_percent_of_their_mean_size": 25.0}, "r²SCAN against r²SCAN+rVV10": {"on_each_member's_sign": {"agree": 3, "disagree": 0}, "on_each_pair's_order": {"agree": 3, "disagree": 0}, "mean_difference": 0.12, "mean_absolute_difference_as_percent_of_the_mean_size": 7.9, "mean_absolute_difference_in_changes_between_members_as_percent_of_their_mean_size": 9.1}, "HSE06 against r²SCAN+rVV10": {"on_each_member's_sign": {"agree": 3, "disagree": 0}, "on_each_pair's_order": {"agree": 3, "disagree": 0}, "mean_difference": 0.107, "mean_absolute_difference_as_percent_of_the_mean_size": 7.1, "mean_absolute_difference_in_changes_between_members_as_percent_of_their_mean_size": 9.1}}}, {"quantity": "the polar phase's d33 with its plane clamped, in pm/V", "methods_and_checks": ["DFT, for one domain at 0 K, from structures that the learned potential PET-MAD proposed. Each functional has its own relaxations. Signs are for an axis along the polarisation, as counted from the fluorite structure. This quantity wasn't checked against measurements in HfO2 or ZrO2."], "members": [{"member": "n = 0 (Hf32O64)", "r²SCAN+rVV10": -3.42, "r²SCAN": -3.1, "PBEsol": -3.42, "LDA": -3.64, "HSE06": -3.11}, {"member": "n = 1 (Hf30LaNbO64)", "r²SCAN+rVV10": -3.9, "r²SCAN": -3.56, "PBEsol": -3.85, "LDA": -4.11, "HSE06": -3.55}, {"member": "n = 2 (Hf28La2Nb2O64)", "r²SCAN+rVV10": -4.39, "r²SCAN": -4.03, "PBEsol": -4.27, "LDA": -4.53, "HSE06": -3.93}, {"member": "n = 4 (Hf24La4Nb4O64)", "r²SCAN+rVV10": -10.23, "PBEsol": -11.57, "LDA": -8.74}], "agreement": {"margin": 0.05, "all methods": {"on_each_member's_sign": {"agree": 4, "disagree": 0}, "on_each_pair's_order": {"agree": 6, "disagree": 0}}, "PBEsol against r²SCAN+rVV10": {"on_each_member's_sign": {"agree": 4, "disagree": 0}, "on_each_pair's_order": {"agree": 6, "disagree": 0}, "mean_difference": -0.292, "mean_absolute_difference_as_percent_of_the_mean_size": 6.9, "mean_absolute_difference_in_changes_between_members_as_percent_of_their_mean_size": 21.2}, "LDA against r²SCAN+rVV10": {"on_each_member's_sign": {"agree": 4, "disagree": 0}, "on_each_pair's_order": {"agree": 6, "disagree": 0}, "mean_difference": 0.23, "mean_absolute_difference_as_percent_of_the_mean_size": 9.4, "mean_absolute_difference_in_changes_between_members_as_percent_of_their_mean_size": 24.9}, "r²SCAN against r²SCAN+rVV10": {"on_each_member's_sign": {"agree": 3, "disagree": 0}, "on_each_pair's_order": {"agree": 3, "disagree": 0}, "mean_difference": 0.34, "mean_absolute_difference_as_percent_of_the_mean_size": 8.7, "mean_absolute_difference_in_changes_between_members_as_percent_of_their_mean_size": 4.1}, "HSE06 against r²SCAN+rVV10": {"on_each_member's_sign": {"agree": 3, "disagree": 0}, "on_each_pair's_order": {"agree": 3, "disagree": 0}, "mean_difference": 0.373, "mean_absolute_difference_as_percent_of_the_mean_size": 9.6, "mean_absolute_difference_in_changes_between_members_as_percent_of_their_mean_size": 15.5}}}, {"quantity": "the tetragonal phase's mean static permittivity", "methods_and_checks": ["DFT, for one domain at 0 K, from structures that the learned potential PET-MAD proposed. Each functional has its own relaxations. Against measurements, the static permittivity of stress-free cells in r²SCAN+rVV10 had errors of −31 to +145% (8 values) in HfO2 and its alloys and −11 to +27% (6 values) in ZrO2 and its alloys."], "members": [{"member": "n = 0 (Hf32O64)", "r²SCAN+rVV10": 79.6, "r²SCAN": 122.1, "PBEsol": 85.4, "LDA": 56.2, "HSE06": 81.3}, {"member": "n = 1 (Hf30LaNbO64)", "note": "In every method the tetragonal cell has distorted with the cell's own period, and only 33 to 47% of the Hf and Zr that could have eight bonds keep them. That can halve its permittivity.", "r²SCAN+rVV10": 31.1, "r²SCAN": 30.9, "PBEsol": 30.8, "LDA": 30.3, "HSE06": 28.3}, {"member": "n = 2 (Hf28La2Nb2O64)", "note": "In r²SCAN+rVV10, r²SCAN, PBEsol and HSE06 the tetragonal cell has distorted with the cell's own period, and only 54 to 61% of the Hf and Zr that could have eight bonds keep them. That can halve its permittivity. The other methods are in a less distorted form.", "r²SCAN+rVV10": 36.9, "r²SCAN": 42.4, "PBEsol": 38.6, "LDA": 50.8, "HSE06": 38.3}, {"member": "n = 4 (Hf24La4Nb4O64)", "note": "In every method the tetragonal cell has distorted with the cell's own period, and only 33 to 71% of the Hf and Zr that could have eight bonds keep them. That can halve its permittivity.", "r²SCAN+rVV10": 40.8, "r²SCAN": 29.2, "PBEsol": 42.3, "LDA": 35.9, "HSE06": 28.3}], "agreement": {"margin": 0.6, "all methods": {"on_each_member's_sign": {"agree": 4, "disagree": 0}, "on_each_pair's_order": {"agree": 4, "disagree": 2}}, "r²SCAN against r²SCAN+rVV10": {"on_each_member's_sign": {"agree": 4, "disagree": 0}, "on_each_pair's_order": {"agree": 4, "disagree": 2}, "mean_difference": 9.05, "mean_absolute_difference_as_percent_of_the_mean_size": 31.7, "mean_absolute_difference_in_changes_between_members_as_percent_of_their_mean_size": 112.4}, "PBEsol against r²SCAN+rVV10": {"on_each_member's_sign": {"agree": 4, "disagree": 0}, "on_each_pair's_order": {"agree": 6, "disagree": 0}, "mean_difference": 2.18, "mean_absolute_difference_as_percent_of_the_mean_size": 4.9, "mean_absolute_difference_in_changes_between_members_as_percent_of_their_mean_size": 12.4}, "LDA against r²SCAN+rVV10": {"on_each_member's_sign": {"agree": 4, "disagree": 0}, "on_each_pair's_order": {"agree": 5, "disagree": 1}, "mean_difference": -3.8, "mean_absolute_difference_as_percent_of_the_mean_size": 22.8, "mean_absolute_difference_in_changes_between_members_as_percent_of_their_mean_size": 77.6}, "HSE06 against r²SCAN+rVV10": {"on_each_member's_sign": {"agree": 4, "disagree": 0}, "on_each_pair's_order": {"agree": 4, "disagree": 1, "too_close_to_tell": 1}, "mean_difference": -3.05, "mean_absolute_difference_as_percent_of_the_mean_size": 9.8, "mean_absolute_difference_in_changes_between_members_as_percent_of_their_mean_size": 31.3}}}, {"quantity": "the monoclinic phase's mean static permittivity", "methods_and_checks": ["DFT, for one domain at 0 K, from structures that the learned potential PET-MAD proposed. Each functional has its own relaxations. Against measurements, the static permittivity of stress-free cells in r²SCAN+rVV10 had errors of −31 to +145% (8 values) in HfO2 and its alloys and −11 to +27% (6 values) in ZrO2 and its alloys."], "members": [{"member": "n = 0 (Hf32O64)", "r²SCAN+rVV10": 17.3, "r²SCAN": 17.6, "PBEsol": 18.2, "LDA": 17.5, "HSE06": 17.0}, {"member": "n = 1 (Hf30LaNbO64)", "r²SCAN+rVV10": 18.2, "r²SCAN": 18.6, "PBEsol": 19.1, "LDA": 18.3, "HSE06": 17.9}, {"member": "n = 2 (Hf28La2Nb2O64)", "r²SCAN+rVV10": 19.3, "r²SCAN": 20.0, "PBEsol": 20.3, "LDA": 19.2, "HSE06": 19.3}, {"member": "n = 4 (Hf24La4Nb4O64)", "r²SCAN+rVV10": 21.5, "r²SCAN": 22.2, "PBEsol": 22.0, "LDA": 20.8, "HSE06": 21.6}], "agreement": {"margin": 0.2, "all methods": {"on_each_member's_sign": {"agree": 4, "disagree": 0}, "on_each_pair's_order": {"agree": 6, "disagree": 0}}, "r²SCAN against r²SCAN+rVV10": {"on_each_member's_sign": {"agree": 4, "disagree": 0}, "on_each_pair's_order": {"agree": 6, "disagree": 0}, "mean_difference": 0.525, "mean_absolute_difference_as_percent_of_the_mean_size": 2.8, "mean_absolute_difference_in_changes_between_members_as_percent_of_their_mean_size": 10.9}, "PBEsol against r²SCAN+rVV10": {"on_each_member's_sign": {"agree": 4, "disagree": 0}, "on_each_pair's_order": {"agree": 6, "disagree": 0}, "mean_difference": 0.825, "mean_absolute_difference_as_percent_of_the_mean_size": 4.3, "mean_absolute_difference_in_changes_between_members_as_percent_of_their_mean_size": 10.9}, "LDA against r²SCAN+rVV10": {"on_each_member's_sign": {"agree": 4, "disagree": 0}, "on_each_pair's_order": {"agree": 6, "disagree": 0}, "mean_difference": -0.125, "mean_absolute_difference_as_percent_of_the_mean_size": 1.4, "mean_absolute_difference_in_changes_between_members_as_percent_of_their_mean_size": 21.2}, "HSE06 against r²SCAN+rVV10": {"on_each_member's_sign": {"agree": 4, "disagree": 0}, "on_each_pair's_order": {"agree": 6, "disagree": 0}, "mean_difference": -0.125, "mean_absolute_difference_as_percent_of_the_mean_size": 0.9, "mean_absolute_difference_in_changes_between_members_as_percent_of_their_mean_size": 10.9}}}]}